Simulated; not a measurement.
{"formula": "Y2Ru2O7", "space_group": "Fd-3m", "property": "surface energy and band edges", "of": {"face": "(1 1 0)", "termination": "half a plane of YRu, with 2 O at 0.28 Å beneath it as cut"}, "method": {"name": "r²SCAN on a slab, with HSE06 for the band edges that are marked so", "program": "dft", "known_error": "Magnets with a gap are untested, and on ten faces of other crystals ionisation energies were on average 0.8 eV too low in r²SCAN and 0.4 eV off in HSE06, and up to 1.7 and 1.1 too low."}, "notes": ["The slab was started in the crystal's magnetic order, and no other was tried at the face.", "The moments are sizes, for each element's outermost atoms, however deep those lie. Each is within a sphere whose radius is about 0.4 of its atom's shortest bond, so a change in that bond at the face changes the value by that alone.", "The cut leaves half of one plane on each side, and a face that ends in a whole plane can have very different values.", "The cut breaks 22.0 Y–O (2.20 to 2.46 Å) and 8.2 Ru–O (1.99 to 2.01 Å) bonds per nm², for the two new faces together.", "The slab's atoms weren't shaken in DFT, so any distortion that orders the orbitals at the face may have been missed. In our tests with a U on six faces whose ions have a choice of orbitals, shaking lowered two surface energies, by 12 and 23%.", "The slab is bare and stoichiometric. A learned potential (PET-OMat) chose its cut and starting positions, from which r²SCAN relaxed it, with its middle held. A reconstruction may have been missed.", "The remaining notes are on the crystal's structure and ground state.", "r²SCAN can choose the wrong magnetic order, or give one to a crystal that really has none."], "caution": "Some of these results are doubtful; see the notes after them.", "structure": {"origin_choice": 2, "cell": {"a": 10.149}, "sites": [["Y", "16c", 0, 0, 0], ["Ru", "16d", 0.5, 0.5, 0.5], ["O", "8a", 0.125, 0.125, 0.125], ["O", "48f", 0.4138, 0.125, 0.125]], "relaxed_in": "r²SCAN", "starting_structure": "a calculated one from the Materials Project", "slab": {"atoms": 132, "thickness_A": 21.5, "surface_cell": {"a": 7.18, "b": 10.15, "gamma": 90.0}}}, "values": {"surface_energy_J_per_m2": 1.65, "ionisation_energy_eV": 4.34, "electron_affinity_eV": 4.21, "ionisation_energy_hse06_eV": 5.32, "electron_affinity_hse06_eV": 3.74, "gap_at_face_eV": 0.13, "tensile_surface_stress_averaged_over_directions_N_per_m": 0.3, "outer_atoms_move_out_from_slab_middle_A": {"Ru": -0.34, "Y": -0.2}, "moment_within_spheres_of_topmost_atoms_μB": {"Ru": 1.7}, "their_moment_within_spheres_in_the_crystal_μB": {"Ru": 1.18}}, "ground_state": {"method": "r²SCAN", "program": "dft", "energy_above_hull_meV_per_atom": 0, "magnetic_order": "antiferromagnetic", "kind_of_order_is_decided_in_this_method": false}, "notes_on_the_results": {"notes": ["Relaxing forms new Ru–O bonds of 2.00 Å in place of severed ones.", "It moves O atoms by up to 2.3 Å, so the values are of a face that has rearranged, and may no longer end as it was cut.", "Another cut of this face gives 1.49 J/m².", "The remaining notes are on the crystal's structure and ground state.", "The magnetic order is undecided, since the states that were compared may fill their orbitals differently.", "In its magnetic order, a distortion shifts atoms by up to 0.02 Å, which is averaged out in the structure that is given.", "Without a U, the gap in r²SCAN of a compound with moments on an open d shell can be several times too narrow.", "The ground state leaves out spin–orbit coupling, which is strong on Ru, and can change or remove the moments, and with them the order and any gap."]}, "run_times": {"this_property": ["The learned potential PET-OMat, first guess at the structure, which DFT may not use (44 atoms): 7 s on 4 vCPUs (Intel Xeon).", "The learned potential PET-OMat, screening and relaxations of candidate slabs, 6 runs: from 9 s (at most 96 atoms) to 12 min (at most 200 atoms, 4 faces) on 16 vCPUs (AMD EPYC), summing to 24 min.", "r²SCAN single point, 14 runs (spin-polarised): from 47 s (44 atoms, 60 k-points) to 75 min (132 atoms, 16 k-points, cell with vacuum) on 16 vCPUs, summing to 3.7 h.", "r²SCAN single point, 8 runs (spin-polarised): from 13 min (44 atoms, 440 k-points) to 7.8 h (264 atoms, 20 k-points, cell with vacuum) on 32 vCPUs, summing to 17 h.", "r²SCAN relaxation in a fixed cell, 4 runs (spin-polarised, cell with vacuum): from 70 min (88 atoms, 24 k-points, 5 steps) to 4.6 h (132 atoms, 16 k-points, 5 steps) on 16 vCPUs (AMD EPYC), summing to 8.9 h.", "r²SCAN relaxation in a fixed cell, 5 runs (spin-polarised, cell with vacuum): from 2.4 h (176 atoms, 4 k-points, 20 steps) to 5.7 h (88 atoms, 16 k-points, 10 steps) on 32 vCPUs, summing to 19 h.", "r²SCAN single point with band energies, 2 runs (bands at 14 k-points, spin-polarised, cell with vacuum): 2.2 h (264 atoms, 6 k-points) and 2.6 h (132 atoms, 48 k-points) on 32 vCPUs (AMD EPYC).", "r²SCAN single point with band energies, 4 runs (spin-polarised): from 27 s (44 atoms, 18 k-points, bands at 1 k-point) to 94 min (132 atoms, 16 k-points, bands at 20 k-points, cell with vacuum) on 16 vCPUs, summing to 2.4 h.", "HSE06 single point with band energies (44 atoms, 18 k-points, bands at 1 k-point, spin-polarised): 7.7 min on 32 vCPUs (AMD EPYC).", "HSE06 single point, 3 runs (88 atoms, spin-polarised, cell with vacuum): from 1.9 h (6 k-points) to 2.3 h (9 k-points) on 32 vCPUs (AMD EPYC), summing to 6.4 h.", "r²SCAN relaxation in a fixed cell, with its SCF unconverged, 2 runs (88 atoms, spin-polarised, cell with vacuum): 21 min (12 k-points) and 41 min (16 k-points) on 16 vCPUs (AMD EPYC).", "HSE06 single point, with its SCF unconverged (88 atoms, 9 k-points, spin-polarised, cell with vacuum): 11 min on 32 vCPUs (AMD EPYC).", "r²SCAN single point, with its SCF unconverged, 2 runs (264 atoms, 6 k-points, spin-polarised, cell with vacuum): 7.0 to 11 h each on 32 vCPUs (AMD EPYC).", "r²SCAN single point, out of memory (264 atoms, 6 k-points, spin-polarised, cell with vacuum): 2 s on 32 vCPUs (AMD EPYC).", "Together these used 2338 vCPU-hours.", "These runs were for 6 cuts of its faces together."]}}